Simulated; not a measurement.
{"material": "amorphous Ta₅₀Ti₅₀ oxide", "nominal_atomic_percent": {"O": 69.23, "Ta": 15.38, "Ti": 15.38}, "how_its_cells_were_made": "The learned potential PET-MAD-S 1.6 cooled 6 melts of about 104 atoms (starting temperature 3900 to 4200 K) at 86 to 93 K/ps, with its pressure corrected to DFT's, to 45% of their starting temperature, and then to 300 K in a few ps. VASP, in r²SCAN+rVV10 without spin, then relaxed each glass's atoms and volume at 0 K. Springs kept the hot anions from pairing. So fast a quench leaves more disorder than a real glass has, and the composition may really crystallise or unmix.", "cell": "Number 1 of 6. One cell's values scatter about the glass's.", "atoms_in_the_cell": {"O": 72, "Ta": 16, "Ti": 16}, "structure": {"method": "A learned potential's quench, last relaxed in r²SCAN+rVV10 by our DFT code.", "cubic_cell_side_angstrom": 10.79, "positions_angstrom": {"O": [[10.22, 5.16, 0.89], [4.2, 0.49, 9.13], [10.03, 1.52, 4.74], [7.13, 2.92, 9.19], [6.32, 9.7, 6.51], [3.44, 2.67, 7.74], [3.28, 6.29, 8.42], [4.84, 2.27, 5.43], [1.54, 0.93, 7.18], [5.83, 10.74, 3.97], [8.38, 3.18, 0.79], [1.73, 5.62, 4.22], [7.31, 8.13, 0.16], [1.71, 7.0, 6.22], [0.83, 6.49, 10.02], [9.27, 4.4, 8.99], [4.52, 4.7, 3.76], [8.48, 0.76, 9.68], [9.51, 0.2, 1.09], [8.11, 9.4, 8.77], [10.22, 9.65, 3.72], [6.93, 7.59, 3.93], [8.48, 8.5, 5.64], [5.41, 8.52, 8.91], [3.73, 4.97, 6.23], [10.09, 6.85, 4.41], [9.84, 6.47, 6.92], [4.7, 2.78, 10.34], [2.08, 3.11, 5.42], [4.08, 0.06, 6.23], [3.27, 2.94, 2.54], [4.56, 7.97, 5.95], [2.4, 5.17, 1.11], [0.86, 4.86, 7.43], [8.01, 1.7, 3.23], [9.78, 10.24, 7.14], [4.32, 0.23, 1.73], [0.96, 3.73, 2.81], [0.14, 8.31, 8.13], [6.6, 5.66, 9.21], [10.65, 2.41, 0.02], [9.41, 1.99, 7.89], [5.82, 2.48, 1.88], [5.25, 8.57, 1.91], [0.15, 1.44, 2.48], [0.97, 7.41, 2.04], [2.62, 8.81, 3.97], [3.67, 6.71, 2.6], [1.56, 10.03, 1.9], [9.96, 8.74, 0.2], [9.03, 7.19, 2.1], [7.69, 1.34, 5.92], [6.91, 3.66, 4.29], [6.81, 10.69, 0.65], [2.58, 4.3, 9.63], [8.2, 3.99, 6.48], [6.6, 5.33, 1.95], [10.45, 3.94, 5.17], [7.97, 9.75, 2.76], [9.07, 3.89, 3.13], [2.78, 8.05, 0.22], [6.27, 5.82, 5.86], [1.97, 0.9, 4.43], [5.68, 3.67, 7.44], [2.28, 1.52, 0.47], [6.23, 0.76, 7.95], [1.19, 9.56, 5.83], [9.0, 6.98, 9.26], [0.71, 10.65, 9.68], [2.8, 9.24, 7.77], [4.7, 6.3, 0.17], [7.39, 7.39, 7.45]], "Ta": [[8.29, 0.52, 7.68], [4.04, 1.98, 1.17], [5.26, 4.25, 5.43], [0.31, 5.77, 5.51], [8.67, 2.98, 4.97], [2.85, 6.18, 10.26], [7.2, 3.61, 2.3], [2.77, 4.83, 2.89], [0.75, 0.53, 0.71], [8.79, 8.18, 3.66], [0.99, 10.03, 7.89], [6.46, 7.74, 5.79], [8.33, 9.78, 10.73], [2.68, 4.53, 7.77], [9.04, 2.67, 9.77], [4.75, 9.97, 7.95]], "Ti": [[10.42, 7.1, 0.86], [10.28, 3.62, 1.63], [7.25, 4.4, 8.07], [2.53, 8.28, 1.95], [5.35, 6.74, 1.78], [5.85, 0.64, 5.55], [2.74, 8.35, 5.89], [1.26, 10.05, 4.06], [5.93, 10.2, 2.17], [6.91, 7.42, 9.31], [9.26, 0.46, 2.97], [2.89, 1.64, 6.17], [10.35, 5.98, 8.7], [0.8, 2.46, 4.21], [9.17, 8.27, 7.43], [5.13, 2.21, 8.72]]}}, "density": {"method": "The volume that VASP's r²SCAN+rVV10 gave after the learned potential's quench.", "known_error": "It was 4% from the measured density (root mean square) in 45 oxide glasses and dense films.", "g_per_cm3": 6.36}, "thermal_conductivity": {"method": "Calculated by the harmonic theory of Allen and Feldman, in r²SCAN+rVV10 without spin, by our plane-wave PAW DFT code. That relaxed the cell's atoms again at its volume, to 0.003 eV/Å, and found its force constants by perturbation theory, at 500 eV and Γ. They were interpolated to 4×4×4 wavevectors, with the long-ranged forces of the Born charges. A mode's diffusivity sums its couplings to the others by the heat flux, and we gave that sum's delta function a Gaussian's standard deviation of 1.1 meV, which is four spacings of the lower half of the modes. The modes have Bose–Einstein statistics, and the structure is frozen at every temperature. Anharmonicity, the long free paths of sound waves, any electrons' heat and a film's interfaces are left out.", "known_error": "It usually reads low, and it failed its check on films. For about 55 bulk oxide glasses at room temperature, it gave a median 0.8 of the measured value, and 0.65 to 1.1 for eight in ten. About a quarter of those were measured as diffusivities, which we multiplied by our own heat capacities. For 19 oxide and nitride films the median was 0.8 too, but that range was 0.5 to 1.6, and it predicted the changes between one laboratory's films no better than assuming none. In–Zn and In–Ga–Zn oxides read 0.45 to 0.75, and no oxide of Hf or Zr could be checked. Other temperatures are nearly unchecked, and the cold values can be much lower still, as Si₃N₄'s was at 100 K.", "cautions": ["Some of these results are doubtful; see the notes after them."], "at_300_k_w_per_m_k": 0.887, "along_x_y_and_z_at_300_k_w_per_m_k": [0.867, 0.963, 0.83], "by_temperature_w_per_m_k": {"100 K": 0.422, "150 K": 0.597, "200 K": 0.725, "250 K": 0.819, "300 K": 0.887, "400 K": 0.975, "500 K": 1.03, "600 K": 1.06}, "notes_on_the_results": {"cautions": ["In this cell, some interpolated modes away from Γ are imaginary, and are left out."]}}, "dielectric_response": {"method": "Perturbation theory in r²SCAN+rVV10 by our DFT code, on a shifted 2×2×2 mesh, with the ions' part from the harmonic modes at Γ. One soft mode can dominate that part in a cell.", "known_error": "These weren't themselves checked against measurements. In 356 oxide cells both constants were a median 2% above those of a method in VASP, whose static constant erred by about 25% against measured oxides. That one was 1.6 to 1.8 times too high for five of nine films with much La or Zr, and only 0.4 to 0.6 of the four highest measured constants, those of Nb₂O₅, SrTa₂O₆, LaLuO₃ and a bismuth borate.", "electronic_dielectric_constant": 5.11, "static_dielectric_constant": 24.9, "mean_born_charges_e": {"O": -2.61, "Ta": 6.66, "Ti": 5.08}}, "run_times": ["r²SCAN+rVV10 relaxation, perturbation theory with a field and Allen–Feldman sums in our DFT code (104 atoms): 634 s on 16 vCPUs (AMD EPYC)."]}